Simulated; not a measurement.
{"formula": "Y4Ni3Pt", "space_group": "Pm", "property": "Bader charges", "method": {"name": "r²SCAN, with Bader's analysis of the density", "program": "our DFT code", "known_error": "In our tests on over 100 crystals, our DFT code's and VASP's mean charges of an element differed by 0.01 e in the median, and by about 0.3 e at most, in perchlorates, where our DFT code's match a calculation with all the electrons."}, "notes": ["Sites are numbered by element in the order of the structure's list, and are given only where an element's atoms differ by 0.05 e or more.", "A Bader charge is not an oxidation state: in a salt it's usually smaller, and in an alloy it also counts how the atoms share the space.", "Our own script averages the atoms' charges, and gives any maximum of the density on a bond between two like atoms of a non-metal or metalloid to those atoms.", "Electrons between the atoms, as in an electride, count as an atom's unless the density has a maximum there.", "The values leave out spin–orbit coupling."], "structure": {"cell": {"a": 5.499, "b": 4.189, "c": 7.177, "beta": 89.97}, "sites": [["Y", "1a", 0, 0, 0], ["Y", "1a", 0.2354, 0, 0.5078], ["Y", "1b", 0.4976, 0.5, 0.1418], ["Y", "1b", 0.7301, 0.5, 0.6455], ["Ni", "1a", 0.4849, 0, 0.8588], ["Ni", "1a", 0.7277, 0, 0.3664], ["Ni", "1b", 0.25, 0.5, 0.7906], ["Pt", "1b", -0.002, 0.5, 0.2848]], "relaxed_in": "r²SCAN", "starting_structure": "a calculated one from the Open Quantum Materials Database"}, "values": {"mean_charges_e": {"Y": 1.56, "Ni": -1.41, "Pt": -2.03}, "charges_of_unlike_sites_e": {"Y1": 1.57, "Y2": 1.57, "Y3": 1.58, "Y4": 1.52, "Ni1": -1.5, "Ni2": -1.25, "Ni3": -1.46}, "mean_basin_volumes_Å3": {"Y": 16.5, "Ni": 23.2, "Pt": 29.7}}, "ground_state": {"method": "r²SCAN", "program": "our DFT code", "energy_above_hull_meV_per_atom": 1, "magnetic_order": "none"}, "run_times": {"this_property": ["Our DFT code, r²SCAN single point with Bader charges (8 atoms, 540 k-points): 30 s on 16 vCPUs (AMD EPYC)."]}}